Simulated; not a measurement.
{"formula": "Cs3Sb2Br9", "space_group": "P-3m1", "property": "an insulator's quasiparticle gap, as photoemission measures it", "method": {"name": "G₀W₀, starting from the crystal as relaxed in r²SCAN+rVV10", "program": "dft", "settings": {"start": "PBE"}, "as_run": ["G₀W₀ from PBE, by the DFT code, on the structure that r²SCAN+rVV10 relaxed in the DFT code, with the screening's full dependence on frequency and without spin–orbit coupling or phonons."], "by_quantity": ["band gap, least direct gap: G₀W₀ from PBE"], "in_general": "One step of many-body perturbation theory corrects a starting functional's band edges for screened exchange and correlation. Excitons, phonons and spin–orbit coupling, which usually lower absorption edges, are left out. Started from r²SCAN it averaged 0.1 eV above 24 simple solids' measured gaps, and started from HSE06 0.3, scattering by 0.2. From r²SCAN, shallow filled d levels left gaps too narrow, by 1.4 eV in CuCl and 0.5 in ZnO, probably partly because our basis is incomplete. The DFT code calculates the quasiparticle levels. Our own scripts extrapolate them in plane waves and k-points, interpolate the corrections onto the crystal's denser bands, and for heavy atoms may estimate spin–orbit coupling from its effect in r²SCAN.", "caveats": ["One step of GW depends on its start. From PBE it usually leaves gaps too narrow, most with shallow filled d levels, or where it more than doubles PBE's gap."]}, "notes": ["G₀W₀ from PBE, by the DFT code, on the structure that r²SCAN+rVV10 relaxed in the DFT code, with the screening's full dependence on frequency and without spin–orbit coupling or phonons."], "structure": {"cell": {"a": 7.829, "c": 9.668}, "sites": [["Cs", "1a", 0, 0, 0], ["Cs", "2d", "1/3", "2/3", 0.3305], ["Sb", "2d", "1/3", "2/3", 0.8087], ["Br", "3e", 0.5, 0, 0], ["Br", "6i", 0.1676, 0.8324, 0.6602]], "relaxed_in": "r²SCAN+rVV10", "starting_structure": "a measured one from the Crystallography Open Database"}, "values": {"band_gap_by_G₀W₀_from_PBE_in_eV": 3.05, "least_direct_gap_by_G₀W₀_from_PBE_in_eV": 3.05, "excess_of_the_least_direct_gap_over_the_band_gap_by_G₀W₀_from_PBE_in_eV": 0}, "notes_on_the_results": {"notes": ["Band gap by G₀W₀: 3.05 eV, direct, at Γ. Other k-points, in another valley or along a flat band, lie so near an edge in energy that whether the gap is direct is too close to tell. Taken at face value, the conduction band is 0.03 eV higher at a point near k = (0, 0.23, 0.36) than at Γ. Here k is in the reciprocal axes of the conventional cell.", "In PBE, G₀W₀'s two edge states lie 1.82 eV apart. With bare exact exchange in place of PBE's exchange and correlation they would lie 6.9 eV apart, so screening takes back 3.9 eV. The quasiparticles' weights Z are 0.76 at the top and 0.78 at the bottom.", "Convergence: 9 k-points, with the screening and the empty bands cut off at 100 eV, give an unconverged 2.84 eV. Extrapolating the mesh, from 6 and 9 points, changes that by −0.01 eV. Extrapolating the basis, by runs with harder PAW files and cutoffs of up to 260 eV on a coarser mesh, and by a remainder that is fitted to higher cutoffs in small cells, changes it by +0.22 eV. The numerical error is about ±0.06 eV, mostly from the basis.", "Spin–orbit coupling narrows r²SCAN's gap by 0.13 eV."], "on_the_method": {"caveats": ["The numerical error is about ±0.06 eV, mostly from the basis."], "uncertainty_of_the_calculation": {"band gap": "0.06 eV"}}}, "run_times": {"this_calculation": ["G₀W₀@PBE quasiparticle energies with their ground state, 3 runs (14 atoms): from 47 s (1 k-point, 1,225 bands, 100 eV screening cutoff) to 4.8 min (6 k-points, 1,225 bands, 100 eV screening cutoff) on 4 vCPUs (AMD EPYC), summing to 7.2 min.", "G₀W₀@PBE quasiparticle energies with their ground state, 2 runs (14 atoms): 80 s (1 k-point, 2,581 bands, 165 eV screening cutoff) and 2.3 min (9 k-points, 1,225 bands, 100 eV screening cutoff) on 16 vCPUs.", "G₀W₀@PBE quasiparticle energies with their ground state (14 atoms, 1 k-point, 4,996 bands, 260 eV screening cutoff): 4.2 min on 60 vCPUs (AMD EPYC).", "r²SCAN+rVV10 single point with band energies (14 atoms, 18 k-points, bands at 3 k-points): 6 s on 4 vCPUs (AMD EPYC).", "r²SCAN single point, 2 runs (14 atoms): 11 s (100 k-points) and 16 s (18 k-points) on 4 vCPUs.", "r²SCAN single point with band energies (14 atoms, 18 k-points, bands at 44 k-points): 7 s on 16 vCPUs (Intel Xeon).", "r²SCAN single point with band energies, 3 runs (14 atoms, 18 k-points): from 6 s (bands at 1 k-point) to 29 s (bands at 16 k-points) on 4 vCPUs, summing to 43 s.", "r²SCAN+SOC single point with band energies (14 atoms, 18 k-points, with a search for the band edges over many further k-points): 14 s on 16 vCPUs (AMD EPYC).", "Together these used 5.9 vCPU-hours."]}}